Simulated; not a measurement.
{"material": "TiGe₂ on α-Ga₂O₃(0001)", "family": "contacts to zinc oxide and gallium oxide", "design": {"semiconductor": "alpha-Ga2O3", "face": "(0001)", "contact": "TiGe2"}, "name": "TiGe₂ on α-Ga₂O₃(0001)", "semiconductor": "alpha-Ga2O3", "semiconductor_face": "(0001)", "contact": "TiGe2", "contact_structure": "C54", "contact_space_group": "Fddd", "spin": "none, so any magnetic order is left out", "terminating_element": null, "segregated_element": null, "method": "Periodic cells of alternating semiconductor and contact, each with two interfaces and its own orientation of the contact, which takes the strain. The learned potential PET-MAD chose each cell's endings and arrangement. Our DFT code then relaxed all but the semiconductor's middle in r²SCAN (PAW, 480 eV). A barrier joins r²SCAN's Fermi level to the bulk's HSE06 band edges through the electrostatic potential in that middle, with spin–orbit coupling in the valence edge. It and the interface energy are means of the cell's two interfaces. The interface energy is against the bulk semiconductor and the strained contact, whose strain energy is the learned potential's, at the chemical potentials given, which are in the middle of any range that is left free, and against the pure element for any added atoms. That with no reservoir has each cell at the potentials that favour it least, of those that the two crystals allow. A relaxation has settled once its forces are under 0.12 eV/Å and the next step promises under 0.03 eV, or once they are under 0.35 eV/Å and two steps have gained under 0.03 eV.", "check_against_measurements": {"summary": "This method failed its comparison with measurements on such contacts. Against published electron barriers of 28 contacts on ZnO and β-Ga₂O₃, it was 0.57 eV off (root mean square), and 0.28 eV too low on average. The difference between two contacts was 0.75 eV off, which is worse than the 0.25 eV of predicting none, as it makes barriers vary with the metal far more than measured ones do. Compounds and interface energies are unchecked. That comparison came before the search was made to favour stoichiometric faces, and a rerun of most of its cases was still worse than predicting none. The calculated gaps of ZnO and β-Ga₂O₃ are only 2.50 and 4.19 eV, against a measured 3.35 (as quoted in Allen's thesis, University of Canterbury, 2008) and 4.88 (as quoted by Mock et al., Physical Review B 96, 245205, 2017), so hole barriers are probably too low. So these values are this method's, and aren't known to be a real contact's.", "properties": {}}, "notes": ["every interface is clean and at 0 K; the search lets the outer 3 to 4 Å of each crystal mix, which for a reactive metal can take up most or all of the contact, as that may be only 11 Å thick", "the search is short and can miss the lowest arrangement, and the barriers have no image lowering or band bending", "the k-mesh is shifted to leave out the zone's centre, so states at a band's very edge aren't sampled; a negative barrier means that the Fermi level lies in the band, and its size is rough", "VASP supplied the band edges' small steps from the k-mesh to the true extrema, and the spin–orbit shift", "in choosing the cells, any more or less O than a stoichiometric face has was priced at whichever end of the semiconductor's range of chemical potentials favours it least"], "caution": "Some of these results are doubtful; see the notes after them.", "electron_barrier_eV": 0.43, "hole_barrier_eV": 4.2, "hse06_band_gap_eV": 4.62, "interface_energy_J_per_m2": -2.12, "interface_energy_with_no_reservoir_J_per_m2": 0.63, "values_are": "means over the cells", "cells_without_a_result": 0, "barrier_standard_error_eV": 0.33, "barrier_standard_error_is": "from the difference between a cell's two interfaces", "chemical_potentials_against_the_elements_eV": {"Ga": -2.59, "O": -1.72, "Ti": -0.6, "Ge": -0.3}, "cells": [{"contact_face": "(110)", "contact_strains_percent": [-0.2, -1.3], "area_angstrom2": 43.0, "formula": "Ga32Ge20O54Ti15", "electron_barrier_eV": 0.37, "hole_barrier_eV": 4.26, "interface_energy_J_per_m2": -1.97, "rough_electron_barriers_at_the_semiconductors_upper_and_lower_faces_from_the_field_in_its_middle_eV": [-0.14, 0.88], "k_mesh": [6, 4, 1], "largest_force_eV_per_angstrom": 0.096, "relaxation_settled": true, "thickest_mixed_layer_angstrom": 0.0, "contact_atoms": 35, "contact_atoms_over_3.6_angstrom_from_the_semiconductors": 20, "structure_from_the_learned_potential": {"lattice_angstrom": [[4.984, 0.0, 0.0], [0.0, 8.633, 0.0], [1.391, -2.839, 32.556]], "species": ["Ge", "Ge", "Ti", "Ti", "Ge", "Ge", "Ge", "Ge", "Ti", "Ti", "Ti", "O", "O", "O", "O", "O", "O", "Ga", "Ga", "Ga", "Ga", "O", "O", "O", "O", "O", "O", "Ga", "Ga", "Ga", "Ga", "O", "O", "O", "O", "O", "O", "Ga", "Ga", "Ga", "Ga", "O", "O", "O", "O", "O", "O", "Ga", "Ga", "Ga", "Ga", "O", "O", "O", "O", "O", "O", "Ga", "Ga", "Ga", "Ga", "O", "O", "O", "O", "O", "O", "Ga", "Ga", "Ga", "Ga", "O", "O", "O", "O", "O", "O", "Ga", "Ga", "Ga", "Ga", "O", "O", "O", "O", "O", "O", "Ga", "Ga", "Ga", "Ga", "O", "O", "O", "O", "O", "O", "Ti", "Ti", "Ti", "Ti", "Ge", "Ge", "Ge", "Ge", "Ti", "Ti", "Ge", "Ge", "Ge", "Ge", "Ti", "Ti", "Ge", "Ge", "Ge", "Ge", "Ti", "Ti", "Ge", "Ge"], "cartesian_positions_angstrom": [[4.787, 3.31, -13.778], [2.352, 1.168, -13.532], [3.497, 5.459, -13.07], [1.089, 7.554, -12.917], [4.957, 1.131, -11.982], [2.561, 3.346, -11.951], [0.765, 5.207, -11.657], [3.547, 7.596, -11.554], [2.514, 1.2, -10.605], [4.976, 3.033, -9.957], [1.385, 7.097, -9.915], [3.96, 1.486, -9.111], [1.66, 2.768, -9.102], [4.63, 7.12, -9.073], [1.649, 0.186, -9.064], [4.25, 4.345, -8.928], [1.803, 5.704, -8.939], [4.89, 0.09, -8.089], [2.538, 4.244, -8.069], [0.003, 5.773, -7.618], [2.435, 1.432, -7.604], [3.416, -0.002, -6.821], [0.719, 1.342, -6.792], [0.984, 4.325, -6.764], [3.223, 2.954, -6.759], [3.292, 5.62, -6.73], [0.754, 7.34, -6.723], [-0.012, 2.895, -5.897], [2.489, 7.178, -5.914], [5.0, -0.02, -5.268], [2.48, 4.325, -5.272], [1.752, 8.515, -4.512], [4.224, 1.558, -4.525], [1.508, 2.871, -4.513], [4.226, 4.181, -4.51], [1.727, 5.888, -4.5], [3.996, 7.189, -4.511], [2.492, 1.439, -3.657], [0.0, 5.755, -3.657], [0.0, 2.878, -3.064], [2.492, 7.194, -3.064], [0.757, 4.445, -2.24], [3.249, 2.75, -2.24], [0.979, 1.439, -2.24], [3.249, 0.128, -2.24], [0.757, 7.066, -2.24], [3.471, 5.755, -2.24], [2.492, 4.316, -1.417], [0.0, 0.0, -1.417], [2.492, 1.439, -0.823], [0.0, 5.755, -0.823], [4.228, 1.311, 0.0], [1.736, 3.006, 0.0], [4.005, 4.316, 0.0], [1.736, 5.627, 0.0], [4.228, 7.322, 0.0], [1.513, 8.633, 0.0], [0.0, 2.878, 0.823], [2.492, 7.194, 0.823], [2.492, 4.316, 1.417], [4.984, 8.633, 1.417], [3.249, 5.884, 2.24], [0.757, 4.188, 2.24], [3.471, 2.878, 2.24], [0.757, 1.567, 2.24], [3.249, 8.505, 2.24], [0.979, 7.194, 2.24], [0.0, 5.755, 3.064], [2.492, 1.439, 3.064], [0.0, 2.878, 3.657], [2.492, 7.194, 3.657], [1.729, 2.758, 4.522], [4.251, 4.445, 4.531], [1.509, 5.763, 4.536], [4.22, 7.055, 4.526], [1.733, 0.129, 4.512], [4.007, 1.449, 4.525], [2.508, 4.33, 5.237], [4.978, 8.621, 5.294], [-0.005, 5.788, 5.941], [2.488, 1.416, 5.88], [0.774, 1.354, 6.747], [3.485, 0.021, 6.764], [0.804, 7.325, 6.776], [3.197, 3.022, 6.759], [3.23, 5.641, 6.799], [0.886, 4.304, 6.846], [4.915, 2.853, 7.52], [2.514, 7.221, 7.724], [2.466, 4.301, 8.036], [0.019, 0.078, 8.092], [1.719, 8.587, 8.95], [4.093, 7.289, 8.959], [4.291, 1.721, 8.968], [1.748, 5.719, 9.082], [1.684, 3.03, 9.323], [4.086, 4.34, 9.328], [0.022, 5.977, 9.886], [2.5, 1.324, 9.945], [0.094, 2.781, 10.687], [2.589, 4.617, 10.824], [4.259, 0.357, 11.613], [1.652, 7.055, 11.641], [0.147, 4.808, 12.285], [2.668, 2.548, 12.296], [3.886, 6.92, 13.097], [1.426, 0.466, 13.126], [2.619, 4.76, 13.734], [0.134, 2.602, 13.743], [1.337, 6.9, 14.468], [3.846, 0.45, 14.496], [2.569, 2.612, 15.167], [0.074, 4.76, 15.16], [3.874, 6.908, 16.014], [1.357, 0.433, 15.984], [0.016, 2.63, 16.667], [2.503, 4.749, 16.687], [1.347, 6.923, 17.524], [3.796, 0.424, 17.446], [2.53, 2.577, 18.191], [0.046, 4.823, 18.216]]}, "structure_relaxed_in_r2scan": {"lattice_angstrom": [[4.984, 0.0, 0.0], [0.0, 8.633, 0.0], [1.458, -2.842, 32.422]], "species": ["Ge", "Ge", "Ti", "Ti", "Ge", "Ge", "Ge", "Ge", "Ti", "Ti", "Ti", "O", "O", "O", "O", "O", "O", "Ga", "Ga", "Ga", "Ga", "O", "O", "O", "O", "O", "O", "Ga", "Ga", "Ga", "Ga", "O", "O", "O", "O", "O", "O", "Ga", "Ga", "Ga", "Ga", "O", "O", "O", "O", "O", "O", "Ga", "Ga", "Ga", "Ga", "O", "O", "O", "O", "O", "O", "Ga", "Ga", "Ga", "Ga", "O", "O", "O", "O", "O", "O", "Ga", "Ga", "Ga", "Ga", "O", "O", "O", "O", "O", "O", "Ga", "Ga", "Ga", "Ga", "O", "O", "O", "O", "O", "O", "Ga", "Ga", "Ga", "Ga", "O", "O", "O", "O", "O", "O", "Ti", "Ti", "Ti", "Ti", "Ge", "Ge", "Ge", "Ge", "Ti", "Ti", "Ge", "Ge", "Ge", "Ge", "Ti", "Ti", "Ge", "Ge", "Ge", "Ge", "Ti", "Ti", "Ge", "Ge"], "cartesian_positions_angstrom": [[4.811, 3.279, -13.615], [2.365, 1.157, -13.474], [3.503, 5.458, -12.952], [1.045, 7.576, -12.888], [4.969, 1.096, -11.884], [2.567, 3.336, -11.897], [0.9, 5.232, -11.654], [3.552, 7.578, -11.463], [2.499, 1.223, -10.545], [4.954, 3.033, -9.986], [1.418, 7.126, -9.887], [3.952, 1.511, -9.026], [1.641, 2.757, -9.031], [4.623, 7.154, -9.041], [1.647, 0.199, -9.007], [4.235, 4.348, -8.903], [1.722, 5.698, -8.846], [4.883, 0.107, -8.076], [2.533, 4.237, -8.081], [0.016, 5.763, -7.659], [2.432, 1.452, -7.602], [3.418, 0.015, -6.765], [0.726, 1.33, -6.729], [0.979, 4.321, -6.706], [3.214, 2.967, -6.706], [3.307, 5.622, -6.696], [0.75, 7.33, -6.674], [-0.015, 2.898, -5.896], [2.493, 7.173, -5.926], [5.001, -0.021, -5.282], [2.478, 4.327, -5.293], [1.745, 8.51, -4.47], [4.229, 1.556, -4.484], [1.508, 2.878, -4.469], [4.218, 4.178, -4.469], [1.737, 5.884, -4.462], [3.996, 7.198, -4.47], [2.492, 1.439, -3.657], [0.0, 5.755, -3.657], [0.0, 2.878, -3.064], [2.492, 7.194, -3.064], [0.757, 4.445, -2.24], [3.249, 2.75, -2.24], [0.979, 1.439, -2.24], [3.249, 0.128, -2.24], [0.757, 7.066, -2.24], [3.471, 5.755, -2.24], [2.492, 4.316, -1.417], [0.0, 0.0, -1.417], [2.492, 1.439, -0.823], [0.0, 5.755, -0.823], [4.228, 1.311, 0.0], [1.736, 3.006, 0.0], [4.005, 4.316, 0.0], [1.736, 5.627, 0.0], [4.228, 7.322, 0.0], [1.513, 8.633, 0.0], [0.0, 2.878, 0.823], [2.492, 7.194, 0.823], [2.492, 4.316, 1.417], [4.984, 8.633, 1.417], [3.249, 5.884, 2.24], [0.757, 4.188, 2.24], [3.471, 2.878, 2.24], [0.757, 1.567, 2.24], [3.249, 8.505, 2.24], [0.979, 7.194, 2.24], [0.0, 5.755, 3.064], [2.492, 1.439, 3.064], [0.0, 2.878, 3.657], [2.492, 7.194, 3.657], [1.737, 2.762, 4.484], [4.238, 4.447, 4.49], [1.507, 5.75, 4.488], [4.224, 7.056, 4.484], [1.73, 0.135, 4.471], [4.005, 1.442, 4.484], [2.504, 4.332, 5.26], [4.982, 8.617, 5.302], [-0.011, 5.781, 5.94], [2.492, 1.418, 5.888], [0.761, 1.358, 6.697], [3.482, 0.01, 6.71], [0.806, 7.321, 6.706], [3.214, 3.028, 6.723], [3.219, 5.626, 6.746], [0.895, 4.289, 6.792], [4.934, 2.855, 7.549], [2.491, 7.207, 7.723], [2.471, 4.281, 8.046], [-0.003, 0.094, 8.09], [1.71, 8.582, 8.882], [4.1, 7.248, 8.855], [4.255, 1.711, 8.92], [1.739, 5.72, 9.027], [1.643, 3.0, 9.247], [4.072, 4.341, 9.308], [0.008, 6.011, 9.9], [2.429, 1.28, 10.016], [0.075, 2.775, 10.653], [2.583, 4.665, 10.808], [4.391, 0.331, 11.517], [1.698, 7.099, 11.608], [0.115, 4.816, 12.258], [2.644, 2.557, 12.268], [3.9, 6.945, 13.049], [1.425, 0.487, 13.128], [2.597, 4.775, 13.694], [0.102, 2.627, 13.694], [1.346, 6.918, 14.448], [3.853, 0.459, 14.452], [2.578, 2.622, 15.111], [0.094, 4.765, 15.146], [3.914, 6.942, 15.973], [1.421, 0.435, 15.973], [0.037, 2.62, 16.62], [2.542, 4.764, 16.636], [1.371, 6.926, 17.49], [3.85, 0.441, 17.449], [2.538, 2.581, 18.107], [0.046, 4.805, 18.162]]}}, {"contact_face": "(010)", "contact_strains_percent": [-1.1, -1.3], "area_angstrom2": 43.0, "formula": "Ga40Ge28O68Ti18", "electron_barrier_eV": 0.49, "hole_barrier_eV": 4.14, "interface_energy_J_per_m2": -2.27, "rough_electron_barriers_at_the_semiconductors_upper_and_lower_faces_from_the_field_in_its_middle_eV": [0.92, 0.06], "k_mesh": [6, 4, 1], "largest_force_eV_per_angstrom": 0.2, "relaxation_settled": true, "thickest_mixed_layer_angstrom": 1.7, "contact_atoms": 46, "contact_atoms_over_3.6_angstrom_from_the_semiconductors": 28, "structure_from_the_learned_potential": {"lattice_angstrom": [[4.984, 0.0, 0.0], [0.0, 8.633, 0.0], [1.241, -1.936, 42.152]], "species": ["Ge", "Ge", "Ti", "Ti", "Ge", "Ge", "Ge", "Ge", "O", "Ti", "Ti", "Ti", "O", "O", "O", "O", "O", "O", "Ga", "Ga", "Ga", "Ga", "O", "O", "O", "O", "O", "O", "Ga", "Ga", "Ga", "Ga", "O", "O", "O", "O", "O", "O", "Ga", "Ga", "Ga", "Ga", "O", "O", "O", "O", "O", "O", "Ga", "Ga", "Ga", "Ga", "O", "O", "O", "O", "O", "O", "Ga", "Ga", "Ga", "Ga", "O", "O", "O", "O", "O", "O", "Ga", "Ga", "Ga", "Ga", "O", "O", "O", "O", "O", "O", "Ga", "Ga", "Ga", "Ga", "O", "O", "O", "O", "O", "O", "Ga", "Ga", "Ga", "Ga", "O", "O", "O", "O", "O", "O", "Ga", "Ga", "Ga", "Ga", "O", "O", "O", "O", "O", "O", "Ga", "Ga", "Ga", "Ga", "O", "O", "O", "O", "O", "O", "Ti", "Ti", "Ti", "O", "Ge", "Ge", "Ge", "Ge", "Ti", "Ti", "Ge", "Ge", "Ge", "Ge", "Ti", "Ti", "Ge", "Ge", "Ge", "Ge", "Ti", "Ti", "Ge", "Ge", "Ge", "Ge", "Ti", "Ti", "Ge", "Ge", "Ge", "Ge", "Ti", "Ti", "Ge", "Ge"], "cartesian_positions_angstrom": [[3.494, 3.047, -16.786], [1.123, 7.361, -16.401], [4.712, 5.238, -15.884], [2.246, 0.959, -15.646], [1.066, 3.191, -15.095], [3.706, 7.486, -15.012], [3.637, 3.296, -14.222], [2.118, 5.48, -14.312], [1.303, 0.372, -13.762], [2.518, 1.515, -12.857], [0.253, 8.587, -12.258], [2.467, 4.464, -11.937], [3.445, 0.275, -11.701], [3.307, 2.876, -11.284], [1.022, 1.482, -11.423], [0.955, 7.217, -11.262], [3.304, 5.934, -11.217], [0.76, 4.287, -11.245], [4.981, 5.807, -10.334], [2.572, 1.442, -10.176], [0.045, 2.935, -9.989], [2.464, 7.126, -9.872], [4.155, 1.459, -9.122], [4.205, 7.126, -9.063], [4.226, 4.434, -9.035], [1.8, 0.084, -9.051], [1.509, 5.745, -8.996], [1.725, 2.737, -8.988], [0.013, 8.639, -8.17], [2.513, 4.304, -8.144], [0.015, 5.739, -7.525], [2.469, 1.447, -7.422], [0.765, 7.331, -6.796], [3.254, 5.631, -6.781], [3.474, -0.004, -6.79], [3.273, 3.008, -6.774], [0.994, 4.299, -6.761], [0.729, 1.305, -6.769], [0.003, 2.884, -5.883], [2.493, 7.19, -5.906], [4.985, -0.005, -5.293], [2.49, 4.325, -5.288], [1.746, 8.512, -4.534], [4.219, 1.568, -4.527], [1.521, 2.868, -4.527], [4.232, 4.195, -4.523], [1.726, 5.892, -4.527], [4.008, 7.183, -4.533], [2.492, 1.439, -3.657], [0.0, 5.755, -3.657], [0.0, 2.878, -3.064], [2.492, 7.194, -3.064], [0.757, 4.445, -2.24], [3.249, 2.75, -2.24], [0.979, 1.439, -2.24], [3.249, 0.128, -2.24], [0.757, 7.066, -2.24], [3.471, 5.755, -2.24], [2.492, 4.316, -1.417], [0.0, 0.0, -1.417], [2.492, 1.439, -0.823], [0.0, 5.755, -0.823], [4.228, 1.311, 0.0], [1.736, 3.006, 0.0], [4.005, 4.316, 0.0], [1.736, 5.627, 0.0], [4.228, 7.322, 0.0], [1.513, 8.633, 0.0], [0.0, 2.878, 0.823], [2.492, 7.194, 0.823], [2.492, 4.316, 1.417], [4.984, 8.633, 1.417], [3.249, 5.884, 2.24], [0.757, 4.188, 2.24], [3.471, 2.878, 2.24], [0.757, 1.567, 2.24], [3.249, 8.505, 2.24], [0.979, 7.194, 2.24], [0.0, 5.755, 3.064], [2.492, 1.439, 3.064], [0.0, 2.878, 3.657], [2.492, 7.194, 3.657], [1.734, 2.749, 4.518], [4.232, 4.436, 4.512], [1.517, 5.758, 4.509], [4.219, 7.061, 4.505], [1.741, 0.13, 4.51], [4.007, 1.448, 4.512], [2.495, 4.316, 5.302], [4.982, 8.633, 5.28], [0.008, 5.747, 5.889], [2.487, 1.448, 5.899], [0.749, 7.329, 6.725], [3.267, 5.609, 6.75], [3.47, 0.012, 6.752], [0.985, 4.316, 6.759], [0.753, 1.32, 6.778], [3.251, 2.992, 6.8], [2.489, 7.182, 7.48], [0.011, 2.891, 7.558], [4.973, 8.622, 8.116], [2.502, 4.327, 8.154], [1.696, 5.88, 8.94], [1.738, 8.532, 8.951], [4.012, 7.186, 8.986], [1.536, 2.886, 9.037], [4.229, 4.176, 9.067], [4.246, 1.546, 9.114], [2.48, 1.433, 9.763], [0.013, 5.732, 9.937], [2.484, 7.171, 10.235], [0.023, 2.939, 10.426], [0.769, 7.139, 11.067], [3.368, 5.782, 11.173], [0.998, 1.462, 11.258], [0.881, 4.407, 11.285], [3.144, 0.11, 11.289], [3.318, 2.802, 11.499], [4.957, 8.592, 11.808], [2.6, 4.417, 12.126], [2.354, 1.281, 12.86], [3.576, 4.861, 13.694], [1.106, 7.613, 13.929], [4.704, 1.334, 14.126], [1.353, 3.291, 14.46], [3.48, 7.715, 14.775], [4.599, 5.39, 15.113], [2.242, 1.128, 15.715], [3.549, 3.305, 16.314], [0.96, 7.56, 16.496], [4.756, 1.16, 16.972], [2.292, 5.461, 16.88], [3.485, 7.627, 17.646], [1.053, 3.327, 17.578], [2.258, 1.159, 18.462], [4.776, 5.471, 18.41], [3.524, 3.318, 19.098], [1.013, 7.636, 19.238], [2.275, 5.476, 19.842], [4.744, 1.16, 19.879], [1.028, 3.322, 20.543], [3.507, 7.624, 20.577], [2.261, 1.15, 21.34], [4.764, 5.478, 21.339], [1.023, 7.626, 22.11], [3.506, 3.321, 22.003], [4.756, 1.161, 22.693], [2.279, 5.475, 22.798], [1.024, 3.332, 23.461], [3.51, 7.626, 23.544], [4.768, 5.485, 24.219], [2.242, 1.156, 24.22], [3.512, 3.325, 24.858], [1.052, 7.583, 25.145]]}, "structure_relaxed_in_r2scan": {"lattice_angstrom": [[4.984, 0.0, 0.0], [0.0, 8.633, 0.0], [1.145, -2.01, 42.001]], "species": ["Ge", "Ge", "Ti", "Ti", "Ge", "Ge", "Ge", "Ge", "O", "Ti", "Ti", "Ti", "O", "O", "O", "O", "O", "O", "Ga", "Ga", "Ga", "Ga", "O", "O", "O", "O", "O", "O", "Ga", "Ga", "Ga", "Ga", "O", "O", "O", "O", "O", "O", "Ga", "Ga", "Ga", "Ga", "O", "O", "O", "O", "O", "O", "Ga", "Ga", "Ga", "Ga", "O", "O", "O", "O", "O", "O", "Ga", "Ga", "Ga", "Ga", "O", "O", "O", "O", "O", "O", "Ga", "Ga", "Ga", "Ga", "O", "O", "O", "O", "O", "O", "Ga", "Ga", "Ga", "Ga", "O", "O", "O", "O", "O", "O", "Ga", "Ga", "Ga", "Ga", "O", "O", "O", "O", "O", "O", "Ga", "Ga", "Ga", "Ga", "O", "O", "O", "O", "O", "O", "Ga", "Ga", "Ga", "Ga", "O", "O", "O", "O", "O", "O", "Ti", "Ti", "Ti", "O", "Ge", "Ge", "Ge", "Ge", "Ti", "Ti", "Ge", "Ge", "Ge", "Ge", "Ti", "Ti", "Ge", "Ge", "Ge", "Ge", "Ti", "Ti", "Ge", "Ge", "Ge", "Ge", "Ti", "Ti", "Ge", "Ge", "Ge", "Ge", "Ti", "Ti", "Ge", "Ge"], "cartesian_positions_angstrom": [[3.636, 3.099, -16.559], [1.203, 7.441, -16.251], [4.885, 5.271, -15.702], [2.361, 0.992, -15.515], [1.26, 3.254, -14.676], [3.921, 7.6, -14.712], [3.855, 3.302, -14.066], [2.366, 5.593, -14.241], [1.386, 0.358, -13.674], [2.486, 1.622, -12.795], [0.171, 8.558, -12.273], [2.4, 4.436, -11.953], [3.388, 0.249, -11.517], [3.282, 2.872, -11.164], [0.925, 1.499, -11.318], [0.901, 7.222, -11.211], [3.269, 5.891, -11.149], [0.716, 4.291, -11.194], [4.947, 5.796, -10.315], [2.518, 1.413, -10.165], [-0.007, 2.882, -10.034], [2.444, 7.141, -9.928], [4.065, 1.464, -8.984], [4.169, 7.105, -8.993], [4.219, 4.416, -8.964], [1.772, 0.064, -8.985], [1.49, 5.767, -8.949], [1.675, 2.722, -8.929], [-0.002, 8.625, -8.169], [2.481, 4.301, -8.172], [-0.012, 5.73, -7.544], [2.484, 1.45, -7.468], [0.738, 7.318, -6.738], [3.242, 5.623, -6.727], [3.464, 0.005, -6.724], [3.247, 3.008, -6.712], [0.983, 4.311, -6.715], [0.748, 1.29, -6.717], [0.002, 2.877, -5.9], [2.481, 7.188, -5.913], [4.979, -0.008, -5.306], [2.49, 4.321, -5.309], [1.734, 8.503, -4.488], [4.226, 1.565, -4.485], [1.513, 2.874, -4.486], [4.226, 4.188, -4.483], [1.732, 5.887, -4.486], [4.001, 7.19, -4.486], [2.492, 1.439, -3.657], [0.0, 5.755, -3.657], [0.0, 2.878, -3.064], [2.492, 7.194, -3.064], [0.757, 4.445, -2.24], [3.249, 2.75, -2.24], [0.979, 1.439, -2.24], [3.249, 0.128, -2.24], [0.757, 7.066, -2.24], [3.471, 5.755, -2.24], [2.492, 4.316, -1.417], [0.0, 0.0, -1.417], [2.492, 1.439, -0.823], [0.0, 5.755, -0.823], [4.228, 1.311, 0.0], [1.736, 3.006, 0.0], [4.005, 4.316, 0.0], [1.736, 5.627, 0.0], [4.228, 7.322, 0.0], [1.513, 8.633, 0.0], [0.0, 2.878, 0.823], [2.492, 7.194, 0.823], [2.492, 4.316, 1.417], [4.984, 8.633, 1.417], [3.249, 5.884, 2.24], [0.757, 4.188, 2.24], [3.471, 2.878, 2.24], [0.757, 1.567, 2.24], [3.249, 8.505, 2.24], [0.979, 7.194, 2.24], [0.0, 5.755, 3.064], [2.492, 1.439, 3.064], [0.0, 2.878, 3.657], [2.492, 7.194, 3.657], [1.736, 2.751, 4.478], [4.224, 4.443, 4.472], [1.511, 5.754, 4.473], [4.224, 7.067, 4.467], [1.729, 0.134, 4.471], [4.001, 1.444, 4.471], [2.491, 4.317, 5.313], [4.975, 8.638, 5.296], [-0.0, 5.752, 5.9], [2.474, 1.451, 5.906], [0.745, 7.338, 6.686], [3.244, 5.621, 6.701], [3.461, 0.009, 6.702], [0.969, 4.31, 6.712], [0.731, 1.325, 6.723], [3.241, 3.008, 6.735], [2.479, 7.191, 7.498], [-0.011, 2.892, 7.568], [4.961, 8.633, 8.131], [2.477, 4.336, 8.163], [1.666, 5.896, 8.887], [1.736, 8.555, 8.904], [3.984, 7.191, 8.929], [1.507, 2.88, 8.964], [4.211, 4.186, 8.997], [4.204, 1.568, 9.019], [2.458, 1.461, 9.796], [-0.016, 5.726, 9.958], [2.462, 7.191, 10.232], [-0.02, 2.927, 10.418], [0.749, 7.153, 11.015], [3.343, 5.795, 11.117], [0.933, 1.436, 11.191], [0.837, 4.407, 11.199], [3.132, 0.14, 11.245], [3.241, 2.804, 11.359], [4.925, 8.558, 11.86], [2.559, 4.409, 12.127], [2.283, 1.31, 12.812], [3.625, 4.793, 13.607], [1.204, 7.608, 13.91], [4.629, 1.413, 14.118], [1.4, 3.301, 14.415], [3.565, 7.711, 14.753], [4.639, 5.342, 15.031], [2.328, 1.135, 15.714], [3.62, 3.328, 16.305], [1.022, 7.541, 16.428], [4.837, 1.156, 16.938], [2.36, 5.449, 16.94], [3.554, 7.626, 17.672], [1.136, 3.302, 17.663], [2.316, 1.135, 18.469], [4.824, 5.443, 18.43], [3.581, 3.291, 19.121], [1.058, 7.609, 19.237], [2.326, 5.45, 19.883], [4.809, 1.132, 19.908], [1.073, 3.294, 20.577], [3.567, 7.6, 20.606], [2.315, 1.122, 21.371], [4.816, 5.453, 21.355], [1.069, 7.604, 22.101], [3.556, 3.297, 22.022], [4.795, 1.14, 22.728], [2.333, 5.447, 22.788], [1.07, 3.306, 23.485], [3.554, 7.597, 23.56], [4.831, 5.457, 24.305], [2.295, 1.142, 24.293], [3.552, 3.308, 24.936], [1.096, 7.582, 25.063]]}}], "notes_on_the_results": {"notes": ["in cell 2 one or more of the contact's atoms have at least four O neighbours, as in their oxide, which the mixed layer's thickness can miss; the barrier is that of this reacted interface", "in cells 1 and 2 the two interfaces together hold much more O than the semiconductor's formula gives, as the search could add and remove atoms; a real contact with less O to draw on could have another barrier", "at electron barriers under 0.27 eV the Fermi level is inside r²SCAN's own conduction band, whose electrons may hold the barrier up", "in 1 of its 2 cells the two crystals have mixed, so the interface isn't abrupt: the barrier there is that of the mixed layer found, and not of the contact's own crystal and face, and the interface energy includes the heat of that reaction, as far as this thin cell and short search let it go", "the search could add or remove atoms at the chemical potentials given, as if from a reservoir, and the interface energy includes what that gained; had the two crystals been their only source, with pure elements left over, the same cells would give 0.63 J/m², or less if those elements reacted in turn"]}, "run_times": ["structure search with the learned potential PET-MAD, 4 runs (121 to 154 atoms): 502 to 879 s each on 16 vCPUs (AMD EPYC, Intel Xeon).", "r²SCAN relaxation in our DFT code, 2 runs (121 to 154 atoms): 282 to 523 s each on 16 vCPUs (AMD EPYC).", "r²SCAN single point in our DFT code (121 atoms): 515 s on 16 vCPUs (AMD EPYC).", "r²SCAN single point in our DFT code (154 atoms): 405 s on 16 vCPUs (AMD EPYC)."]}